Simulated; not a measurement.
{"formula": "Ba2AgAl2", "space_group": "C2/c", "property": "Bader charges", "method": {"name": "r²SCAN, with Bader's analysis of the density", "program": "our DFT code", "known_error": "In our tests on over 100 crystals, our DFT code's and VASP's mean charges of an element differed by 0.01 e in the median, and by about 0.3 e at most, in perchlorates, where our DFT code's match a calculation with all the electrons."}, "notes": ["A Bader charge is not an oxidation state: in a salt it's usually smaller, and in an alloy it also counts how the atoms share the space.", "Our own script averages the atoms' charges, and gives any maximum of the density on a bond between two like atoms of a non-metal or metalloid to those atoms.", "Electrons between the atoms, as in an electride, count as an atom's unless the density has a maximum there."], "values": {"mean_charges_e": {"Ba": 1.08, "Ag": -1.56, "Al": -0.3}, "mean_basin_volumes_Å3": {"Ba": 32.0, "Ag": 35.8, "Al": 28.7}}, "structure": {"cell": {"a": 11.526, "b": 7.704, "c": 7.697, "beta": 112.97}, "sites": [["Ba", "8f", 0.1917, 0.0156, 0.4801], ["Ag", "4e", 0, 0.6605, 0.25], ["Al", "8f", 0.0435, 0.3523, 0.11]], "relaxed_in": "r²SCAN", "starting_structure": "a calculated one from the Alexandria database"}, "ground_state": {"method": "r²SCAN", "program": "our DFT code", "energy_above_hull_meV_per_atom": 67, "magnetic_order": "none"}, "run_times": {"this_property": ["Our DFT code, r²SCAN single point with Bader charges (10 atoms, 294 k-points): 12 s on 16 vCPUs (AMD EPYC)."]}}